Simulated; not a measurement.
{"formula": "Nb2V5Mo5", "space_group": "C2/m", "property": "plasma frequency and Fermi velocity", "method": {"name": "r²SCAN", "program": "The DFT code and BoltzTraP2 26.3.1", "known_error": "In our tests on 28 metals, its plasma frequencies missed the measured ones by 13% in the median and were mostly too high, most of all in the magnets Fe and FeSn, at 1.7 and 2.6 times the measured."}, "notes": ["BoltzTraP2 interpolated the bands from 6860 irreducible k-points. The sums over the Fermi surface are at 300 K, without spin–orbit coupling. The plasma frequency is Drude's, unscreened. All electrons are taken to have one mean free path λ, which isn't calculated. Correlations that make electrons heavier are left out.", "These are the figures of the magnetic order that is given, and can change much with that order."], "caution": "The crystal's structure or ground state is in some doubt; see the notes after the results.", "structure": {"cell": {"a": 13.206, "b": 4.337, "c": 7.667, "beta": 124.93}, "sites": [["Nb", "4i", 0.3344, 0, 0.6705], ["V", "2a", 0, 0, 0], ["V", "4i", 0.0766, 0, 0.4178], ["V", "4i", 0.1682, 0, 0.8392], ["Mo", "2d", 0, 0.5, 0.5], ["Mo", "4i", 0.2501, 0, 0.2474], ["Mo", "4i", 0.4163, 0, 0.0862]], "relaxed_in": "r²SCAN", "starting_structure": "a calculated one from the Alexandria database"}, "values": {"plasma_frequency_eV": 5.2, "rms_fermi_velocity_1e5_m_per_s": 4.48, "resistivity_times_mean_free_path_1e-16_ohm_m2": 9.18, "lowest_plasma_frequency_eV": 4.83, "highest_plasma_frequency_eV": 5.75, "resistivity_times_mean_free_path_along_best_axis_1e-16_ohm_m2": 7.76, "resistivity_times_mean_free_path_along_worst_axis_1e-16_ohm_m2": 10.3, "spin_polarisation_of_current_percent": 21}, "ground_state": {"method": "r²SCAN", "program": "dft", "energy_above_hull_meV_per_atom": 41, "magnetic_order": "ferromagnetic", "kind_of_order_is_decided_in_this_method": false}, "notes_on_the_results": {"notes": ["The plasma frequency is 5.75 eV at 9° from the normal to the ab plane, 4.97 at 9° from a and 4.83 along b, with a root mean square of 5.20.", "The resistivity times λ is 7.76 × 10⁻¹⁶ Ω m² at 7° from the normal to the ab plane, 9.93 at 7° from a and 10.3 along b, with a harmonic mean of 9.18.", "The mean plasma frequency is 4.04 eV for the majority spin and 3.27 eV for the minority spin, which add in squares. In these sums the two spins have 0.33 and 0.45 states per eV and atom, with root-mean-square velocities of 5.36 and 3.71 × 10⁵ m/s. With one relaxation time, the current's spin polarisation is 21%, in favour of the majority spin.", "The remaining notes are on the crystal's structure and ground state.", "The magnetic order is undecided, since the lowest states are too close to rank with confidence. DFT often gives a metal weak moments that the real one lacks, so this one's may not be real."]}, "run_times": {"this_property": ["r²SCAN single point with band energies, 26 runs (12 atoms, 576 k-points, spin-polarised): from 37 s (bands at 314 k-points) to 77 s (bands at 528 k-points) on 16 vCPUs, summing to 24 min.", "BoltzTraP2, band interpolation and Boltzmann transport, 4 runs (12 atoms): from 11 s (19 bands, 119 irreducible k-points) to 48 s (20 bands, 2,248 irreducible k-points) on 4 vCPUs (AMD EPYC), summing to 94 s.", "BoltzTraP2, band interpolation and Boltzmann transport (12 atoms, 20 bands, 6,860 irreducible k-points): 2.8 min on 32 vCPUs (AMD EPYC).", "Together these used 8.1 vCPU-hours."]}}